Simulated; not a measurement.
{"formula": "K2GeSe3", "space_group": "P-1", "property": "point defect", "of": {"defect": "K vacancy", "site": ["K", "2i", 0.1004, 0.2023, 0.1176]}, "method": {"name": "HSE06 supercell at one k-point, with the atoms held where r²SCAN+rVV10 left them after a search in PBEsol, and corrected for its size", "program": "VASP 6.6.1, with our DFT code for the band gap and the permittivities, and pydefect 0.10.1 for the correction", "known_error": "This sort of defect wasn't checked systematically, but donors' levels deeper than 0.1 eV were 0.3 eV from measured ones on average, and anion vacancies' 0.5 eV; it binds localised holes less deeply than our study in r²SCAN, by up to 2 eV in the widest gaps."}, "notes": ["The remaining notes are on the crystal's structure and ground state.", "The gap in r²SCAN+rVV10 is typically 20 to 30% too narrow, by our tests."], "caution": "Some of these results are doubtful; see the notes after them.", "values": {"host_band_gap_eV": 2.67, "stable_charges": [0, -1], "further_charges_may_be_stable": true, "transition_levels": [{"charges": "0/-1", "above_valence_band_eV": null, "below_conduction_band_eV": null}]}, "structure": {"cell": {"a": 6.811, "b": 7.371, "c": 8.497, "alpha": 74.47, "beta": 72.64, "gamma": 66.77}, "sites": [["K", "2i", 0.1004, 0.2023, 0.1176], ["K", "2i", 0.3563, 0.5368, 0.3146], ["Ge", "2i", 0.3594, 0.0596, 0.6872], ["Se", "2i", 0.1564, 0.3874, 0.716], ["Se", "2i", 0.2761, 0.9552, 0.4705], ["Se", "2i", 0.3708, 0.8132, 0.921]], "relaxed_in": "r²SCAN+rVV10", "starting_structure": "a calculated one from the Materials Project"}, "ground_state": {"method": "r²SCAN+rVV10", "program": "our DFT code", "energy_above_hull_meV_per_atom": 0, "magnetic_order": "none"}, "notes_on_the_results": {"notes": ["Charges from +1 to −1 were calculated, in a supercell of 48 atoms whose images lie 11.6 Å apart. There, at one mean-value k-point, away from Γ, VASP relaxed six defect structures with PBEsol, and then, with r²SCAN+rVV10, the best at each charge that the defect held. A relaxation stops, often at its first step in the second functional, once it is predicted to gain under 4 meV more in the first or 8 meV in the second, and that gain is counted. One that runs out of steps may have up to 50 meV left. The size correction (after Kumagai and Oba) uses a static permittivity of 6.7 to 8.1 by axis. Of two sites it is on the one that is lowest at a charge of −1, by 0.02 eV in PBEsol. Its other charges were started only there, and on another site its levels may differ.", "VASP then ran HSE06 on two of the defect's structures and on the perfect cell, with the atoms held. Those are the states that were stable in r²SCAN or might become so, and the hybrid hasn't tested any other charge. The valence-band top is the perfect cell's highest level, moved by r²SCAN's step from its k-point to the true top, and the gap of 2.7 eV is HSE06's by our DFT code.", "As the Fermi level rises through the gap, the defect's charge goes from 0 to −1. (0/−1) isn't settled: at a charge of 0, the study in r²SCAN, with self-interaction taken out, traps its hole, and the hybrid binds it less than that study does, and by under 0.6 eV if at all, on a structure from that study. It isn't known whether the defect can turn positive.", "Counting from the valence-band top, the study from r²SCAN+rVV10's energies, in the same gap, has (0/−1) at 0.88 eV. That study's energy at a charge of 0 isn't plain r²SCAN's, whose self-interaction tends to spread a carrier. The trapped hole's energy is taken from its orbital, as calculated in the same structure without that carrier.", "At a charge of −1, its 7 nearest Se (at first 3.28 to 3.87 Å away) move by up to 0.3 Å outwards and 0.2 Å inwards, and its nearest Ge (at first 3.79 Å away) moves by under 0.05 Å on average.", "With self-interaction taken out, the study in r²SCAN traps a hole 0.88 eV from the valence-band top, at a charge of 0. Methods can differ by half an eV or more on such a carrier, even on one structure.", "These further numbers aren't settled. A state at a charge of 0 isn't counted, since a carrier is bound less than in r²SCAN with its self-interaction taken out. If it is counted, then by HSE06's own states, at 0 and −1, (0/−1) lies 0.51 eV above the valence-band top.", "No starting structure put a second hole into the first one's distortion, so a state with two may lie lower than any here, which would deepen its level or add one.", "HSE06 often makes so wide a gap too narrow, by a few tenths of an eV or, in the widest, by over 2 eV, so levels may lie further from one edge or both than is given, and one just inside the true gap may be missed."]}, "run_times": {"this_property": ["Our DFT code, r²SCAN single point, 2 runs (12 atoms): 11 s (36 k-points) and 33 s (120 k-points) on 4 vCPUs (Intel Xeon 6975P-C).", "Our DFT code, r²SCAN single point with band energies, 2 runs (12 atoms): 13 s (60 k-points, bands at 4 k-points) and 25 s (36 k-points, bands at 106 k-points) on 4 vCPUs.", "Our DFT code, r²SCAN single point with band energies, 2 runs (12 atoms, 36 k-points): 9 s (bands at 45 k-points) and 24 s (bands at 53 k-points) on 16 vCPUs (AMD EPYC).", "Our DFT code, HSE06 single point with band energies (12 atoms, 36 k-points, bands at 3 k-points): 1.9 min on 32 vCPUs (AMD EPYC).", "Our DFT code, r²SCAN DFPT Γ-point phonons, permittivity and Born charges with their ground state (12 atoms, 48 k-points, further k-points of its own for the field's response): 46 s on 16 vCPUs (AMD EPYC).", "pydefect, finite-size charge corrections, 16 runs: 2 to 4 s each on 4 vCPUs (AMD EPYC), summing to 38 s.", "Its runs, timed or not, include those on the perfect crystal, and the semilocal search for the defect's structures."]}}